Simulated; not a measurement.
{"material": "Sn(100) on LiGaO₂(010) (β-NaFeO₂ structure)", "family": "metal films on oxides and halides", "design": {"metal": "Sn(100)", "substrate": "LiGaO2(010)"}, "interface": "Sn(100) on LiGaO₂(010) (β-NaFeO₂ structure)", "metal_structure": "β-tin", "model": "A clean film on a clean face, at 0 K. It is strained to a common cell with at least six of its atoms to a layer, and never to a smaller one or a multiple of that, even where the two lattices match, so it usually meets the face at many different sites. The work of adhesion is the work to part them, or twice the metal's surface energy if that is less. The contact angle follows from it by the Young–Dupré equation.", "method": "r²SCAN+rVV10 with PAW at 450 eV, in the DFT code. The learned potential PET-MAD searched for the face's reconstruction and the film's placing, and DFT relaxed the lowest that it found, with the ceramic's lower half held and the film's outer layers rigid. There is no dipole correction. Each material's crystal and surface energy, and an insulator's band edges, were calculated once beforehand, and aren't among this design's timed runs.", "check_against_measurements": {"summary": "The work of adhesion was compared with published wetting, mostly read at second hand (Harding 1970, Ogino 1973, Li 1992, Gladkikh 2015, and others). Nearly all is of liquid drops, whose works were divided by 0.78, the median ratio of the liquids' measured tensions to the calculated surface energies. On 46 pairs, changes were 0.73 J/m² off, against 0.84 for predicting none, but changes of substrate alone were no better than predicting none, and Fe, Co and Ni on silica came out about 1 J/m² too low. So the least change is supported only for a change of metal. A single contact angle, fitted to all pairs, does better, at 0.60. Pairs that reacted in the laboratory were left out, though some are allowed here, such as Ti on MgO. The angle was not scored, and the height and the barrier are unchecked. Three pairs that were found later, on Y₂O₃ and BaTiO₃, were missed by 0.4 to 0.6 J/m², and leave those figures nearly as they are. Only 16 of the listed crystals were compared, so the rest are unchecked, as are films of Sb, Bi and compounds.", "properties": {"work of adhesion": {"bar": "missed, with an error in a change of 0.73 J/m² where at most 0.45 was allowed, and 73% of signs right where 80% were needed", "least_change_taken_as_resolved": "0.8 J/m²"}}, "failed": {"a work of adhesion's change between two substrates": "an error in a change of 0.68 J/m², against a bar of 0.45 and 0.60 for predicting no change"}}, "work_of_adhesion_J_per_m2": 0.89, "work_to_part_J_per_m2": 0.89, "work_to_part_before_sides_relax_J_per_m2": 1.6, "work_to_part_by_PET_MAD_J_per_m2": 0.64, "given_back_as_sides_relax_J_per_m2": {"film": 0.14, "ceramic": 0.58}, "contact_angle_degrees": 60, "metal_surface_energy_J_per_m2": 0.59, "ceramic_surface_energy_mean_of_both_faces_J_per_m2": 1.57, "first_layer_above_highest_ceramic_atom_angstrom": 2.27, "first_layer_to_nearest_ceramic_atom": {"Sn–O": {"least_angstrom": 2.15, "mean_angstrom": 2.88, "film_atoms": 12, "film_atoms_near_the_least": 4, "near_means_within_angstrom": 0.35}, "Sn–Ga": {"least_angstrom": 2.65, "mean_angstrom": 3.15, "film_atoms": 12, "film_atoms_near_the_least": 4, "near_means_within_angstrom": 0.35}, "Sn–Li": {"least_angstrom": 2.91, "mean_angstrom": 3.47, "film_atoms": 12, "film_atoms_near_the_least": 5, "near_means_within_angstrom": 0.35}}, "in_the_top_angstrom_of_a_cell_of_the_bare_face": "2 O, 1 Li and 1 Ga", "area_angstrom2": 107.2, "film_principal_strains": [0.0174, -0.0516], "angle_as_laid_between_film_shortest_in_plane_bond_and_face_shortest_repeat_degrees": 13.0, "k_mesh": [3, 3, 1], "electron_barrier_with_HSE06_edges_eV": 1.44, "ceramic_HSE06_gap_on_its_mesh_eV": 5.12, "barrier_range_over_the_middle_atoms_eV": 0.32, "barrier_definition": "The bulk's HSE06 conduction edge, lined up on the electrostatic potential at the slab's middle atoms, less the slab's r²SCAN+rVV10 Fermi level. The range is the span of those atoms' line-ups. That span is between single sites of a thin, relaxed slab, and isn't the mean's error. In 173 test designs the innermost atoms alone moved the mean by at most about 0.25 eV.", "bulk_HSE06_and_r2SCAN_edges_seconds_on_16_CPUs": 58, "crystals": ["LiGaO₂ is indexed in Pna21, with a = 5.373 Å, b = 6.331 Å, c = 4.986 Å, as DFT relaxed it. It started from the Crystallography Open Database's entry 1526802, which PET-MAD relaxed first."], "structure_relaxed_by_PET_MAD": {"cell_angstrom": [[0.0, 10.746, 0.0], [-9.973, -5.373, 0.0], [0.0, 0.0, 33.655]], "elements": ["O", "O", "O", "O", "Ga", "Ga", "Ga", "Ga", "Li", "Li", "Li", "Li", "O", "O", "O", "O", "O", "O", "O", "O", "Li", "Li", "Li", "Li", "Ga", "Ga", "Ga", "Ga", "O", "O", "O", "O", "O", "O", "O", "O", "Ga", "Ga", "Ga", "Ga", "Li", "Li", "Li", "Li", "O", "O", "O", "O", "O", "O", "O", "O", "Li", "Li", "Li", "Li", "Ga", "Ga", "Ga", "Ga", "O", "O", "O", "O", "O", "O", "O", "O", "Ga", "Ga", "Ga", "Ga", "Li", "Li", "Li", "Li", "O", "O", "O", "O", "O", "O", "O", "O", "Li", "Li", "Li", "Li", "Ga", "Ga", "Ga", "Ga", "O", "O", "O", "O", "O", "O", "O", "O", "Ga", "Ga", "Ga", "Ga", "Li", "Li", "Li", "Li", "O", "O", "O", "O", "O", "O", "O", "O", "Li", "Li", "Li", "Li", "Ga", "Ga", "Ga", "Ga", "O", "O", "O", "O", "Sn", "Sn", "Sn", "Sn", "Sn", "Sn", "Sn", "Sn", "Sn", "Sn", "Sn", "Sn", "Sn", "Sn", "Sn", "Sn", "Sn", "Sn", "Sn", "Sn", "Sn", "Sn", "Sn", "Sn", "Sn", "Sn", "Sn", "Sn", "Sn", "Sn", "Sn", "Sn", "Sn", "Sn", "Sn", "Sn", "Sn", "Sn", "Sn", "Sn", "Sn", "Sn", "Sn", "Sn", "Sn", "Sn", "Sn", "Sn"], "positions_angstrom": [[-4.338, 4.988, 5.5], [-4.338, -0.385, 5.5], [-9.324, -0.385, 5.5], [-9.324, 4.988, 5.5], [-5.042, 3.453, 5.855], [-5.042, -1.92, 5.855], [-0.056, 3.453, 5.855], [-0.056, 8.826, 5.855], [-2.515, 4.929, 5.558], [-2.515, -0.444, 5.558], [-7.501, -0.444, 5.558], [-7.501, 4.929, 5.558], [-1.803, 3.11, 5.654], [-1.803, 8.482, 5.654], [-6.789, -2.264, 5.654], [-6.789, 3.11, 5.654], [-4.309, 2.325, 7.083], [-4.309, 7.698, 7.083], [-9.296, -3.048, 7.083], [-9.296, 2.325, 7.083], [-4.926, 0.525, 7.061], [-4.926, 5.898, 7.061], [-9.912, -4.848, 7.061], [-9.912, 0.525, 7.061], [-2.461, 2.236, 7.132], [-2.461, 7.609, 7.132], [-7.447, -3.137, 7.132], [-7.447, 2.236, 7.132], [-1.905, 0.49, 7.204], [-1.905, 5.863, 7.204], [-6.891, 5.863, 7.204], [-6.891, 0.49, 7.204], [-1.908, 3.174, 8.642], [-1.908, 8.547, 8.642], [-6.894, -2.199, 8.642], [-6.894, 3.174, 8.642], [-2.466, 4.931, 8.702], [-2.466, -0.442, 8.702], [-7.452, -0.442, 8.702], [-7.452, 4.931, 8.702], [-4.935, 3.132, 8.771], [-4.935, -2.241, 8.771], [-9.921, -2.241, 8.771], [-9.921, 3.132, 8.771], [-4.318, 5.002, 8.779], [-4.318, -0.371, 8.779], [-9.304, -0.371, 8.779], [-9.304, 5.002, 8.779], [-1.822, 0.38, 10.229], [-1.822, 5.753, 10.229], [-6.808, 5.753, 10.229], [-6.808, 0.38, 10.229], [-2.443, 2.248, 10.294], [-2.443, 7.621, 10.294], [-7.429, -3.125, 10.294], [-7.429, 2.248, 10.294], [-4.957, 0.447, 10.305], [-4.957, 5.82, 10.305], [-9.943, -4.926, 10.305], [-9.943, 0.447, 10.305], [-4.407, 2.203, 10.372], [-4.407, 7.576, 10.372], [-9.393, -3.17, 10.372], [-9.393, 2.203, 10.372], [-4.396, 4.896, 11.822], [-4.396, -0.478, 11.822], [-9.42, -0.48, 11.83], [-9.422, 4.894, 11.831], [-4.953, 3.139, 11.877], [-4.953, -2.234, 11.878], [-9.937, -2.248, 11.884], [-9.937, 3.125, 11.884], [-2.435, 4.919, 11.887], [-2.434, -0.452, 11.888], [-7.447, -0.431, 11.848], [-7.448, 4.943, 11.846], [-1.819, 3.042, 11.962], [-1.819, 8.416, 11.965], [-6.805, -2.276, 11.952], [-6.805, 3.097, 11.95], [-4.335, 2.323, 13.433], [-4.337, 7.695, 13.432], [-9.294, -3.058, 13.424], [-9.29, 2.314, 13.424], [-4.925, 0.437, 13.476], [-4.93, 5.811, 13.475], [-9.945, -4.928, 13.482], [-9.942, 0.443, 13.477], [-2.488, 2.222, 13.462], [-2.49, 7.59, 13.461], [-7.436, -3.105, 13.464], [-7.433, 2.266, 13.462], [-1.949, 0.464, 13.63], [-1.949, 5.833, 13.62], [-6.898, 5.88, 13.455], [-6.892, 0.505, 13.456], [-1.911, 3.148, 14.961], [-1.915, 8.506, 14.967], [-6.911, -2.158, 14.99], [-6.901, 3.219, 14.982], [-2.473, 4.885, 15.124], [-2.473, -0.502, 15.122], [-7.417, -0.392, 14.973], [-7.431, 4.978, 14.966], [-4.914, 3.119, 15.195], [-4.929, -2.26, 15.197], [-9.951, -2.247, 15.093], [-9.95, 3.12, 15.094], [-4.316, 4.985, 15.268], [-4.314, -0.393, 15.27], [-9.272, -0.392, 15.149], [-9.285, 4.977, 15.152], [-1.718, 0.186, 16.693], [-1.711, 5.607, 16.675], [-6.84, 6.008, 16.355], [-6.813, 0.644, 16.353], [-2.247, 2.061, 16.436], [-2.3, 7.456, 16.461], [-7.668, -3.064, 16.505], [-7.634, 2.315, 16.497], [-5.022, 0.517, 16.728], [-5.047, 5.872, 16.727], [0.168, 0.343, 16.748], [0.173, 5.737, 16.731], [-4.124, 2.141, 16.875], [-4.174, 7.51, 16.871], [-9.639, -3.174, 16.85], [-9.577, 2.211, 16.837], [-2.066, 10.473, 19.049], [-3.845, 7.806, 18.958], [-5.389, 4.96, 19.229], [-10.269, 7.865, 18.92], [-7.014, 2.345, 19.458], [-8.627, 10.395, 19.104], [-5.298, 10.479, 19.266], [-6.955, 7.824, 19.444], [-8.542, 5.149, 19.127], [-3.678, 13.238, 18.941], [-10.12, 2.552, 18.911], [-11.979, -0.091, 19.076], [-3.832, 13.071, 22.306], [-5.472, 10.359, 22.213], [-7.181, 7.663, 22.288], [-2.136, 4.974, 22.22], [-8.861, 4.991, 22.121], [-10.489, 2.321, 22.284], [-11.909, 5.337, 22.208], [-3.547, 7.998, 22.299], [-5.189, 5.343, 22.164], [-10.223, 7.974, 22.293], [-6.881, 2.666, 22.296], [-8.604, 10.689, 22.128], [-2.244, 10.189, 25.221], [-3.906, 7.502, 25.221], [-5.568, 4.816, 25.221], [-10.554, 7.502, 25.221], [-7.23, 2.129, 25.221], [-8.892, 10.189, 25.221], [-5.152, 10.86, 25.221], [-6.814, 8.174, 25.221], [-8.476, 5.487, 25.221], [-3.49, 13.547, 25.221], [-10.138, 2.801, 25.221], [-11.801, 0.114, 25.221], [-3.906, 12.875, 28.155], [-5.568, 10.189, 28.155], [-7.23, 7.502, 28.155], [-2.244, 4.816, 28.155], [-8.892, 4.816, 28.155], [-10.554, 2.129, 28.155], [-11.801, 5.488, 28.155], [-3.49, 8.174, 28.155], [-5.152, 5.488, 28.155], [-10.139, 8.174, 28.155], [-6.814, 2.801, 28.155], [-8.476, 10.86, 28.155]]}, "structure_relaxed_by_DFT": {"cell_angstrom": [[0.0, 10.746, 0.0], [-9.973, -5.373, 0.0], [0.0, 0.0, 33.655]], "elements": ["O", "O", "O", "O", "Ga", "Ga", "Ga", "Ga", "Li", "Li", "Li", "Li", "O", "O", "O", "O", "O", "O", "O", "O", "Li", "Li", "Li", "Li", "Ga", "Ga", "Ga", "Ga", "O", "O", "O", "O", "O", "O", "O", "O", "Ga", "Ga", "Ga", "Ga", "Li", "Li", "Li", "Li", "O", "O", "O", "O", "O", "O", "O", "O", "Li", "Li", "Li", "Li", "Ga", "Ga", "Ga", "Ga", "O", "O", "O", "O", "O", "O", "O", "O", "Ga", "Ga", "Ga", "Ga", "Li", "Li", "Li", "Li", "O", "O", "O", "O", "O", "O", "O", "O", "Li", "Li", "Li", "Li", "Ga", "Ga", "Ga", "Ga", "O", "O", "O", "O", "O", "O", "O", "O", "Ga", "Ga", "Ga", "Ga", "Li", "Li", "Li", "Li", "O", "O", "O", "O", "O", "O", "O", "O", "Li", "Li", "Li", "Li", "Ga", "Ga", "Ga", "Ga", "O", "O", "O", "O", "Sn", "Sn", "Sn", "Sn", "Sn", "Sn", "Sn", "Sn", "Sn", "Sn", "Sn", "Sn", "Sn", "Sn", "Sn", "Sn", "Sn", "Sn", "Sn", "Sn", "Sn", "Sn", "Sn", "Sn", "Sn", "Sn", "Sn", "Sn", "Sn", "Sn", "Sn", "Sn", "Sn", "Sn", "Sn", "Sn", "Sn", "Sn", "Sn", "Sn", "Sn", "Sn", "Sn", "Sn", "Sn", "Sn", "Sn", "Sn"], "positions_angstrom": [[-4.338, 4.988, 5.5], [-4.338, -0.385, 5.5], [-9.324, -0.385, 5.5], [-9.324, 4.988, 5.5], [-5.042, 3.453, 5.855], [-5.042, -1.92, 5.855], [-0.056, 3.453, 5.855], [-0.056, 8.826, 5.855], [-2.515, 4.929, 5.558], [-2.515, -0.444, 5.558], [-7.501, -0.444, 5.558], [-7.501, 4.929, 5.558], [-1.803, 3.11, 5.654], [-1.803, 8.482, 5.654], [-6.789, -2.264, 5.654], [-6.789, 3.11, 5.654], [-4.309, 2.325, 7.083], [-4.309, 7.698, 7.083], [-9.296, -3.048, 7.083], [-9.296, 2.325, 7.083], [-4.926, 0.525, 7.061], [-4.926, 5.898, 7.061], [-9.912, -4.848, 7.061], [-9.912, 0.525, 7.061], [-2.461, 2.236, 7.132], [-2.461, 7.609, 7.132], [-7.447, -3.137, 7.132], [-7.447, 2.236, 7.132], [-1.905, 0.49, 7.204], [-1.905, 5.863, 7.204], [-6.891, 5.863, 7.204], [-6.891, 0.49, 7.204], [-1.908, 3.174, 8.642], [-1.908, 8.547, 8.642], [-6.894, -2.199, 8.642], [-6.894, 3.174, 8.642], [-2.466, 4.931, 8.702], [-2.466, -0.442, 8.702], [-7.452, -0.442, 8.702], [-7.452, 4.931, 8.702], [-4.935, 3.132, 8.771], [-4.935, -2.241, 8.771], [-9.921, -2.241, 8.771], [-9.921, 3.132, 8.771], [-4.318, 5.002, 8.779], [-4.318, -0.371, 8.779], [-9.304, -0.371, 8.779], [-9.304, 5.002, 8.779], [-1.822, 0.38, 10.229], [-1.822, 5.753, 10.229], [-6.808, 5.753, 10.229], [-6.808, 0.38, 10.229], [-2.443, 2.248, 10.294], [-2.443, 7.621, 10.294], [-7.429, -3.125, 10.294], [-7.429, 2.248, 10.294], [-4.957, 0.447, 10.305], [-4.957, 5.82, 10.305], [-9.943, -4.926, 10.305], [-9.943, 0.447, 10.305], [-4.407, 2.203, 10.372], [-4.407, 7.576, 10.372], [-9.393, -3.17, 10.372], [-9.393, 2.203, 10.372], [-4.389, 4.892, 11.808], [-4.386, -0.482, 11.807], [-9.412, -0.483, 11.816], [-9.414, 4.891, 11.817], [-4.957, 3.142, 11.877], [-4.957, -2.232, 11.878], [-9.941, -2.245, 11.884], [-9.94, 3.127, 11.886], [-2.434, 4.918, 11.888], [-2.432, -0.452, 11.891], [-7.446, -0.43, 11.848], [-7.446, 4.944, 11.847], [-1.82, 3.04, 11.94], [-1.82, 8.417, 11.945], [-6.808, -2.274, 11.934], [-6.807, 3.099, 11.931], [-4.333, 2.318, 13.415], [-4.336, 7.692, 13.416], [-9.289, -3.06, 13.41], [-9.283, 2.313, 13.409], [-4.92, 0.434, 13.47], [-4.926, 5.808, 13.474], [-9.942, -4.924, 13.475], [-9.94, 0.449, 13.472], [-2.487, 2.218, 13.445], [-2.49, 7.583, 13.444], [-7.431, -3.106, 13.454], [-7.425, 2.264, 13.452], [-1.938, 0.464, 13.594], [-1.942, 5.832, 13.578], [-6.889, 5.883, 13.427], [-6.88, 0.509, 13.426], [-1.9, 3.157, 14.919], [-1.905, 8.504, 14.932], [-6.908, -2.15, 14.966], [-6.888, 3.229, 14.954], [-2.468, 4.891, 15.094], [-2.466, -0.505, 15.09], [-7.413, -0.384, 14.951], [-7.43, 4.983, 14.944], [-4.894, 3.125, 15.193], [-4.925, -2.257, 15.195], [-9.951, -2.224, 15.071], [-9.948, 3.132, 15.076], [-4.311, 4.996, 15.216], [-4.307, -0.39, 15.21], [-9.264, -0.374, 15.1], [-9.28, 4.985, 15.105], [-1.717, 0.176, 16.644], [-1.705, 5.625, 16.614], [-6.838, 6.034, 16.312], [-6.792, 0.668, 16.305], [-2.184, 2.067, 16.407], [-2.283, 7.463, 16.441], [-7.703, -3.054, 16.47], [-7.638, 2.322, 16.46], [-4.995, 0.528, 16.672], [-5.04, 5.874, 16.688], [0.161, 0.352, 16.709], [0.17, 5.749, 16.696], [-4.08, 2.149, 16.823], [-4.171, 7.522, 16.822], [-9.682, -3.154, 16.793], [-9.576, 2.233, 16.79], [-2.06, 10.386, 19.085], [-3.898, 7.81, 18.933], [-5.329, 4.866, 19.142], [-10.327, 7.876, 18.92], [-7.036, 2.333, 19.426], [-8.632, 10.34, 19.02], [-5.241, 10.563, 19.218], [-6.921, 7.855, 19.397], [-8.51, 5.245, 19.061], [-3.605, 13.217, 18.917], [-10.072, 2.592, 18.888], [-11.981, -0.016, 19.148], [-3.793, 13.056, 22.194], [-5.457, 10.29, 22.144], [-7.188, 7.67, 22.24], [-2.107, 4.915, 22.146], [-8.816, 4.916, 22.036], [-10.48, 2.31, 22.174], [-11.906, 5.297, 22.132], [-3.525, 7.931, 22.193], [-5.208, 5.342, 22.065], [-10.229, 7.896, 22.176], [-6.839, 2.598, 22.259], [-8.61, 10.686, 22.024], [-2.239, 10.164, 25.175], [-3.902, 7.478, 25.175], [-5.564, 4.791, 25.175], [-10.55, 7.478, 25.175], [-7.226, 2.105, 25.175], [-8.888, 10.164, 25.175], [-5.148, 10.836, 25.175], [-6.81, 8.15, 25.175], [-8.472, 5.463, 25.175], [-3.486, 13.522, 25.175], [-10.134, 2.776, 25.175], [-11.796, 0.09, 25.175], [-3.902, 12.851, 28.108], [-5.564, 10.164, 28.108], [-7.226, 7.478, 28.108], [-2.239, 4.791, 28.108], [-8.888, 4.791, 28.108], [-10.55, 2.105, 28.108], [-11.797, 5.463, 28.108], [-3.486, 8.15, 28.108], [-5.148, 5.463, 28.108], [-10.134, 8.15, 28.108], [-6.81, 2.776, 28.108], [-8.472, 10.836, 28.108]]}, "run_times": ["search of a film's placings with PET-MAD (176 atoms): 268 s on 16 vCPUs (Intel Xeon).", "r²SCAN+rVV10 relaxation of a slab, 5 runs (48 to 176 atoms): 69 to 1,289 s each on 16 vCPUs (AMD EPYC, Intel Xeon).", "r²SCAN+rVV10 levels of a slab (176 atoms): 209 s on 16 vCPUs (AMD EPYC)."]}